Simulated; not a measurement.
{"material": "Mo₂N on Si(001)", "family": "metallic compounds on silicon and germanium", "design": {"semiconductor": "Si", "face": "(001)", "contact": "Mo2N"}, "name": "Mo₂N on Si(001)", "semiconductor": "Si", "semiconductor_face": "(001)", "contact": "Mo2N", "contact_structure": "relaxed from COD 1541975", "contact_space_group": "I4_1/amd", "spin": "none, so any magnetic order is left out", "terminating_element": null, "segregated_element": null, "method": "Periodic cells of alternating semiconductor and contact, each with two interfaces and its own orientation of the contact, which takes the strain. The learned potential PET-MAD chose each cell's endings and arrangement. Our DFT code then relaxed all but the semiconductor's middle in r²SCAN (PAW, 480 eV). A barrier joins r²SCAN's Fermi level to the bulk's HSE06 band edges through the electrostatic potential in that middle, with spin–orbit coupling in the valence edge. It and the interface energy are means of the cell's two interfaces. The interface energy is against the bulk semiconductor and the strained contact, whose strain energy is the learned potential's, at the chemical potentials given, and against the pure element for any added atoms. A relaxation has settled once its forces are under 0.12 eV/Å and the next step promises under 0.03 eV, or once they are under 0.35 eV/Å and two steps have gained under 0.03 eV.", "check_against_measurements": {"summary": "This method failed its comparison with measurements on such contacts. Against published barriers of 12 compound contacts on Si and Ge, half of them sputtered nitrides and most with one reading, it was 0.30 eV off (root mean square). The difference between two contacts was 0.36 eV off, which is worse than the 0.26 eV of predicting none, and had the right sign in only 7 of 18 pairs that differ by 0.2 eV or more. Three of the nitrides, including the worst miss, had an amorphous layer at the interface, which the calculation lacks, but it fails without them too. SiGe and interface energies are unchecked. So these values are this method's, and aren't known to be a real contact's.", "properties": {}}, "notes": ["every interface is clean and at 0 K; the search lets the outer 3 to 4 Å of each crystal mix, which for a reactive metal can take up most or all of the contact, as that may be only 11 Å thick", "the search is short and can miss the lowest arrangement, and the barriers have no image lowering or band bending", "the k-mesh is shifted to leave out the zone's centre, so states at a band's very edge aren't sampled; a negative barrier means that the Fermi level lies in the band, and its size is rough", "VASP supplied the band edges' small steps from the k-mesh to the true extrema, and the spin–orbit shift"], "caution": "Some of these results are doubtful; see the notes after them.", "electron_barrier_eV": 0.52, "hole_barrier_eV": 0.6, "hse06_band_gap_eV": 1.12, "interface_energy_J_per_m2": 1.2, "values_are": "means over the cells", "cells_without_a_result": 0, "barrier_standard_error_eV": 0.14, "barrier_standard_error_is": "from the 0.14 eV by which such a contact's cells usually scatter", "chemical_potentials_against_the_elements_eV": {"Si": 0.0, "Mo": -0.24, "N": -0.48}, "cells": [{"contact_face": "(001)", "contact_strains_percent": [1.1, 1.1], "area_angstrom2": 74.0, "formula": "Mo64N33Si82", "electron_barrier_eV": 0.52, "hole_barrier_eV": 0.6, "interface_energy_J_per_m2": 1.2, "rough_electron_barriers_at_the_semiconductors_upper_and_lower_faces_from_the_field_in_its_middle_eV": [0.46, 0.58], "depth_of_the_deepest_atom_whose_bonding_differs_from_the_bulks_angstrom": 4.0, "k_mesh": [4, 4, 1], "largest_force_eV_per_angstrom": 0.083, "relaxation_settled": true, "thickest_mixed_layer_angstrom": 1.8, "contact_atoms": 97, "contact_atoms_over_3.6_angstrom_from_the_semiconductors": 65, "structure_from_the_learned_potential": {"lattice_angstrom": [[3.846, 7.693, 0.0], [-7.693, 3.846, 0.0], [2.014, -4.182, 37.939]], "species": ["N", "N", "N", "Mo", "N", "Mo", "Mo", "Mo", "Mo", "Mo", "Mo", "Mo", "Mo", "Mo", "Mo", "N", "Mo", "Mo", "Mo", "Mo", "N", "N", "N", "Mo", "Si", "Si", "Si", "Si", "Si", "Si", "Si", "Si", "Si", "Si", "Si", "Si", "Si", "Si", "Si", "Si", "Si", "Si", "Si", "Si", "Si", "Si", "Si", "Si", "Si", "Si", "Si", "Si", "Si", "Si", "Si", "Si", "Si", "Si", "Si", "Si", "Si", "Si", "Si", "Si", "Si", "Si", "Si", "Si", "Si", "Si", "Si", "Si", "Si", "Si", "Si", "Si", "Si", "Si", "Si", "Si", "Si", "Si", "Si", "Si", "Si", "Si", "Si", "Si", "Si", "Si", "Si", "Si", "Si", "Si", "Si", "Si", "Si", "N", "Si", "Si", "Si", "Si", "Si", "Si", "Si", "Si", "Si", "N", "N", "Mo", "Mo", "Mo", "Mo", "Mo", "N", "Mo", "Mo", "N", "Mo", "Mo", "Mo", "Mo", "Mo", "Mo", "Mo", "N", "N", "N", "N", "Mo", "Mo", "N", "N", "N", "N", "Mo", "Mo", "Mo", "Mo", "Mo", "Mo", "Mo", "Mo", "Mo", "Mo", "Mo", "Mo", "Mo", "Mo", "Mo", "Mo", "N", "N", "N", "N", "N", "N", "N", "N", "Mo", "Mo", "Mo", "Mo", "Mo", "Mo", "Mo", "Mo", "Mo", "Mo", "Mo", "Mo", "Mo", "Mo", "Mo", "Mo", "N", "N", "N", "N"], "cartesian_positions_angstrom": [[0.016, 2.507, -14.641], [-1.924, 8.246, -14.625], [-3.837, 4.429, -14.598], [-4.822, 2.533, -14.676], [1.941, 6.363, -14.58], [-0.887, 0.602, -14.472], [0.987, 4.443, -14.59], [-2.895, 6.363, -14.426], [-3.797, 9.29, -14.434], [0.034, 7.333, -14.368], [-5.727, 5.452, -14.356], [-1.87, 3.561, -14.351], [-2.988, 1.658, -12.649], [-1.938, 8.24, -12.601], [-6.667, 3.419, -12.605], [-4.828, 2.547, -12.61], [2.08, 6.494, -12.556], [-0.764, 5.385, -12.557], [-0.038, 2.414, -12.523], [-3.769, 4.636, -12.489], [-0.952, 0.62, -12.387], [1.082, 4.468, -12.499], [-2.759, 6.404, -12.378], [-4.762, 7.433, -12.338], [-1.951, 3.493, -11.272], [0.079, 7.372, -11.223], [-5.848, 5.322, -11.225], [-3.783, 9.384, -10.753], [-3.883, 6.11, -10.187], [0.2, 9.422, -10.112], [-0.151, 5.158, -10.01], [-0.024, 2.706, -9.914], [-1.953, 9.606, -9.095], [2.01, 5.736, -9.064], [-1.996, 5.798, -8.743], [-5.743, 5.796, -8.729], [-1.859, 1.949, -8.661], [-5.812, 3.772, -7.56], [1.974, 7.595, -7.531], [-1.898, 7.783, -7.525], [1.99, 3.94, -7.484], [-2.017, 3.882, -7.366], [0.031, 7.691, -6.158], [-3.94, 3.834, -6.092], [-3.801, 7.713, -6.118], [-7.687, 3.818, -6.132], [0.01, 3.872, -6.129], [0.0, 9.616, -4.76], [-3.846, 5.77, -4.76], [-3.846, 9.616, -4.76], [0.0, 1.923, -4.76], [0.0, 5.77, -4.76], [1.923, 5.77, -3.4], [-1.923, 1.923, -3.4], [-1.923, 5.77, -3.4], [-1.923, 9.616, -3.4], [-5.77, 5.77, -3.4], [1.923, 7.693, -2.04], [-1.923, 3.846, -2.04], [-1.923, 7.693, -2.04], [-5.77, 3.846, -2.04], [-5.77, 7.693, -2.04], [-3.846, 7.693, -0.68], [-7.693, 3.846, -0.68], [0.0, 3.846, -0.68], [0.0, 7.693, -0.68], [-3.846, 3.846, -0.68], [-3.846, 9.616, 0.68], [0.0, 1.923, 0.68], [0.0, 5.77, 0.68], [0.0, 9.616, 0.68], [-3.846, 5.77, 0.68], [-1.923, 5.77, 2.04], [-1.923, 9.616, 2.04], [-5.77, 5.77, 2.04], [1.923, 5.77, 2.04], [-1.923, 1.923, 2.04], [-1.923, 7.693, 3.4], [-5.77, 3.846, 3.4], [-5.77, 7.693, 3.4], [1.923, 7.693, 3.4], [-1.923, 3.846, 3.4], [0.0, 3.846, 4.76], [0.0, 7.693, 4.76], [-3.846, 3.846, 4.76], [-3.846, 7.693, 4.76], [-3.846, 11.539, 4.76], [0.054, 5.758, 6.046], [0.012, 9.56, 6.112], [-3.868, 5.793, 6.064], [-3.83, 9.669, 6.198], [-0.088, 1.915, 6.25], [-1.896, 6.132, 7.258], [-5.724, 5.639, 7.483], [1.886, 5.652, 7.515], [-1.84, 9.712, 7.538], [-2.137, 1.94, 7.774], [-2.884, 3.391, 8.468], [-4.578, 3.906, 8.723], [-5.567, 7.52, 8.798], [-1.609, 7.82, 8.881], [-1.863, 4.696, 8.992], [0.708, 6.982, 9.086], [-1.55, 0.77, 9.988], [-3.589, 6.318, 10.031], [0.188, 4.344, 10.11], [-1.731, 10.121, 10.268], [-4.594, 9.237, 11.277], [-2.662, 3.393, 11.401], [-5.45, 7.418, 11.445], [-2.525, 8.112, 11.434], [-3.708, 11.023, 11.497], [-4.684, 4.441, 11.519], [1.109, 6.387, 11.543], [-6.502, 5.385, 11.531], [-1.792, 5.206, 11.546], [0.321, 9.293, 11.588], [-0.728, 7.252, 11.59], [-0.66, 2.4, 11.674], [-3.645, 6.27, 13.331], [0.28, 4.458, 13.328], [-1.665, 10.227, 13.345], [2.134, 8.191, 13.39], [-4.593, 9.167, 13.374], [-2.711, 3.458, 13.476], [-3.626, 11.087, 13.549], [-5.536, 7.27, 13.569], [0.22, 9.218, 13.61], [-1.69, 5.348, 13.641], [-6.44, 5.301, 13.611], [-0.685, 7.228, 13.634], [-1.674, 10.155, 15.415], [2.17, 8.254, 15.469], [-3.602, 6.324, 15.43], [0.256, 4.398, 15.403], [-0.677, 2.47, 15.501], [-4.599, 4.383, 15.414], [1.186, 6.306, 15.429], [-2.621, 8.232, 15.51], [0.174, 9.051, 15.667], [-3.632, 11.067, 15.636], [-1.705, 5.303, 15.684], [-5.59, 7.137, 15.648], [-2.652, 3.411, 17.319], [-6.515, 5.278, 17.307], [-0.743, 7.205, 17.335], [-4.572, 9.183, 17.311], [-1.784, 9.988, 17.472], [2.112, 8.074, 17.533], [-3.65, 6.163, 17.522], [0.141, 4.217, 17.473], [-4.643, 4.234, 17.509], [-0.8, 2.301, 17.551], [-2.723, 8.087, 17.572], [1.127, 6.142, 17.52], [-4.618, 9.063, 19.388], [-0.782, 7.134, 19.442], [-6.554, 5.222, 19.407], [-2.704, 3.29, 19.394], [0.218, 9.075, 19.439], [-3.683, 11.003, 19.43], [-1.766, 5.219, 19.346], [-5.547, 7.157, 19.453], [-2.769, 7.954, 19.635], [1.099, 6.096, 19.619], [-4.669, 4.176, 19.61], [-0.849, 2.188, 19.622], [-1.755, 10.0, 21.256], [2.053, 7.988, 21.27], [-3.715, 6.057, 21.279], [0.169, 4.23, 21.251], [-4.731, 8.914, 21.456], [-0.83, 7.007, 21.539], [-6.58, 5.045, 21.494], [-2.801, 3.143, 21.471], [-3.755, 10.792, 21.506], [0.084, 8.883, 21.506], [-5.69, 6.947, 21.504], [-1.829, 5.027, 21.416]]}, "structure_relaxed_in_r2scan": {"lattice_angstrom": [[3.846, 7.693, 0.0], [-7.693, 3.846, 0.0], [2.078, -4.042, 37.881]], "species": ["N", "N", "N", "Mo", "N", "Mo", "Mo", "Mo", "Mo", "Mo", "Mo", "Mo", "Mo", "Mo", "Mo", "N", "Mo", "Mo", "Mo", "Mo", "N", "N", "N", "Mo", "Si", "Si", "Si", "Si", "Si", "Si", "Si", "Si", "Si", "Si", "Si", "Si", "Si", "Si", "Si", "Si", "Si", "Si", "Si", "Si", "Si", "Si", "Si", "Si", "Si", "Si", "Si", "Si", "Si", "Si", "Si", "Si", "Si", "Si", "Si", "Si", "Si", "Si", "Si", "Si", "Si", "Si", "Si", "Si", "Si", "Si", "Si", "Si", "Si", "Si", "Si", "Si", "Si", "Si", "Si", "Si", "Si", "Si", "Si", "Si", "Si", "Si", "Si", "Si", "Si", "Si", "Si", "Si", "Si", "Si", "Si", "Si", "Si", "N", "Si", "Si", "Si", "Si", "Si", "Si", "Si", "Si", "Si", "N", "N", "Mo", "Mo", "Mo", "Mo", "Mo", "N", "Mo", "Mo", "N", "Mo", "Mo", "Mo", "Mo", "Mo", "Mo", "Mo", "N", "N", "N", "N", "Mo", "Mo", "N", "N", "N", "N", "Mo", "Mo", "Mo", "Mo", "Mo", "Mo", "Mo", "Mo", "Mo", "Mo", "Mo", "Mo", "Mo", "Mo", "Mo", "Mo", "N", "N", "N", "N", "N", "N", "N", "N", "Mo", "Mo", "Mo", "Mo", "Mo", "Mo", "Mo", "Mo", "Mo", "Mo", "Mo", "Mo", "Mo", "Mo", "Mo", "Mo", "N", "N", "N", "N"], "cartesian_positions_angstrom": [[0.036, 2.568, -14.629], [-1.902, 8.306, -14.627], [-3.815, 4.468, -14.605], [-4.817, 2.575, -14.702], [1.96, 6.42, -14.57], [-0.875, 0.644, -14.495], [0.97, 4.48, -14.621], [-2.912, 6.408, -14.517], [-3.801, 9.298, -14.437], [0.052, 7.372, -14.405], [-5.745, 5.434, -14.365], [-1.893, 3.576, -14.345], [-3.006, 1.668, -12.625], [-1.916, 8.259, -12.619], [-6.669, 3.422, -12.617], [-4.818, 2.573, -12.647], [2.067, 6.536, -12.552], [-0.748, 5.45, -12.53], [-0.031, 2.423, -12.514], [-3.782, 4.678, -12.49], [-0.931, 0.641, -12.411], [1.089, 4.505, -12.535], [-2.764, 6.447, -12.479], [-4.752, 7.47, -12.346], [-1.943, 3.544, -11.301], [0.088, 7.37, -11.174], [-5.867, 5.307, -11.199], [-3.772, 9.385, -10.737], [-3.871, 6.097, -10.205], [0.193, 9.4, -10.088], [-0.17, 5.117, -10.001], [-0.018, 2.69, -9.927], [-1.964, 9.593, -9.066], [2.007, 5.74, -9.055], [-2.003, 5.789, -8.736], [-5.725, 5.795, -8.734], [-1.856, 1.95, -8.662], [-5.81, 3.77, -7.556], [1.98, 7.6, -7.522], [-1.901, 7.774, -7.512], [1.98, 3.937, -7.482], [-2.019, 3.878, -7.359], [0.033, 7.694, -6.156], [-3.94, 3.832, -6.086], [-3.811, 7.71, -6.113], [-7.684, 3.82, -6.125], [0.007, 3.871, -6.131], [0.0, 9.616, -4.76], [-3.846, 5.77, -4.76], [-3.846, 9.616, -4.76], [0.0, 1.923, -4.76], [0.0, 5.77, -4.76], [1.923, 5.77, -3.4], [-1.923, 1.923, -3.4], [-1.923, 5.77, -3.4], [-1.923, 9.616, -3.4], [-5.77, 5.77, -3.4], [1.923, 7.693, -2.04], [-1.923, 3.846, -2.04], [-1.923, 7.693, -2.04], [-5.77, 3.846, -2.04], [-5.77, 7.693, -2.04], [-3.846, 7.693, -0.68], [-7.693, 3.846, -0.68], [0.0, 3.846, -0.68], [0.0, 7.693, -0.68], [-3.846, 3.846, -0.68], [-3.846, 9.616, 0.68], [0.0, 1.923, 0.68], [0.0, 5.77, 0.68], [0.0, 9.616, 0.68], [-3.846, 5.77, 0.68], [-1.923, 5.77, 2.04], [-1.923, 9.616, 2.04], [-5.77, 5.77, 2.04], [1.923, 5.77, 2.04], [-1.923, 1.923, 2.04], [-1.923, 7.693, 3.4], [-5.77, 3.846, 3.4], [-5.77, 7.693, 3.4], [1.923, 7.693, 3.4], [-1.923, 3.846, 3.4], [0.0, 3.846, 4.76], [0.0, 7.693, 4.76], [-3.846, 3.846, 4.76], [-3.846, 7.693, 4.76], [-3.846, 11.539, 4.76], [0.059, 5.755, 6.048], [0.016, 9.571, 6.107], [-3.868, 5.794, 6.052], [-3.825, 9.667, 6.195], [-0.08, 1.905, 6.244], [-1.901, 6.144, 7.258], [-5.714, 5.622, 7.468], [1.9, 5.644, 7.511], [-1.842, 9.725, 7.535], [-2.124, 1.914, 7.74], [-2.855, 3.365, 8.462], [-4.542, 3.924, 8.711], [-5.55, 7.493, 8.791], [-1.581, 7.83, 8.872], [-1.854, 4.688, 8.981], [0.744, 7.016, 9.055], [-1.501, 0.78, 9.947], [-3.602, 6.293, 10.001], [0.196, 4.335, 10.112], [-1.738, 10.139, 10.225], [-4.622, 9.227, 11.292], [-2.641, 3.41, 11.394], [-5.464, 7.403, 11.424], [-2.49, 8.1, 11.372], [-3.707, 10.994, 11.47], [-4.678, 4.422, 11.523], [1.109, 6.365, 11.528], [-6.499, 5.355, 11.587], [-1.786, 5.205, 11.518], [0.326, 9.324, 11.532], [-0.709, 7.251, 11.604], [-0.656, 2.384, 11.68], [-3.648, 6.248, 13.331], [0.268, 4.438, 13.315], [-1.668, 10.205, 13.337], [2.138, 8.182, 13.391], [-4.637, 9.176, 13.406], [-2.726, 3.442, 13.458], [-3.607, 11.067, 13.506], [-5.538, 7.247, 13.553], [0.22, 9.164, 13.543], [-1.701, 5.318, 13.612], [-6.437, 5.298, 13.644], [-0.694, 7.206, 13.645], [-1.688, 10.125, 15.421], [2.148, 8.197, 15.468], [-3.61, 6.29, 15.422], [0.23, 4.351, 15.398], [-0.677, 2.421, 15.365], [-4.619, 4.371, 15.367], [1.173, 6.281, 15.345], [-2.62, 8.197, 15.37], [0.196, 9.102, 15.624], [-3.618, 11.095, 15.594], [-1.681, 5.353, 15.651], [-5.567, 7.188, 15.624], [-2.645, 3.408, 17.329], [-6.514, 5.297, 17.284], [-0.737, 7.234, 17.312], [-4.57, 9.18, 17.346], [-1.747, 10.084, 17.511], [2.134, 8.16, 17.539], [-3.639, 6.244, 17.513], [0.177, 4.308, 17.494], [-4.597, 4.303, 17.447], [-0.753, 2.383, 17.442], [-2.678, 8.161, 17.442], [1.186, 6.232, 17.428], [-4.606, 9.123, 19.414], [-0.771, 7.207, 19.405], [-6.539, 5.292, 19.371], [-2.687, 3.364, 19.396], [0.228, 9.132, 19.326], [-3.655, 11.074, 19.362], [-1.733, 5.293, 19.282], [-5.539, 7.197, 19.318], [-2.71, 8.118, 19.511], [1.159, 6.225, 19.525], [-4.624, 4.302, 19.533], [-0.797, 2.333, 19.511], [-1.717, 10.114, 21.195], [2.089, 8.109, 21.206], [-3.676, 6.166, 21.228], [0.203, 4.335, 21.197], [-4.669, 9.13, 21.48], [-0.741, 7.183, 21.49], [-6.51, 5.238, 21.46], [-2.743, 3.346, 21.472], [-3.665, 11.018, 21.446], [0.181, 9.11, 21.42], [-5.586, 7.173, 21.402], [-1.74, 5.26, 21.358]]}}], "notes_on_the_results": {"notes": ["the chemical potentials given are in the middle of the range that the two crystals allow; the search could add or remove atoms at those, as if from a reservoir, and the interface energy includes what that gained; had the two crystals been their only source, with pure elements left over, the same cells would give about 1.3 J/m², or less if those elements reacted in turn", "in its cell the two crystals have mixed, so the interface isn't abrupt: the barrier there is that of the mixed layer found, and not of the contact's own crystal and face, and the interface energy includes the heat of that reaction, as far as this thin cell and short search let it go", "the learned potential has this contact's own cell up to 4% from r²SCAN's, so its choice of cells, and the strain energy that the interface energy rests on, are less sure"]}, "run_times": ["structure search with the learned potential PET-MAD, 3 runs (153 to 221 atoms): 780 to 1,145 s each on 16 vCPUs (AMD EPYC, Intel Xeon).", "r²SCAN relaxation in our DFT code (179 atoms): 399 s on 16 vCPUs (AMD EPYC).", "r²SCAN single point in our DFT code (179 atoms): 866 s on 16 vCPUs (AMD EPYC)."]}